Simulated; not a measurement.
{"film": "Mo", "face": "Mo(110)", "precursor": "Mo(CO)6", "co_reactants": ["O3", "H2"], "about": "A calculated cycle of thermal atomic layer deposition (ALD), in growth on one face of the film itself, so it says nothing of nucleation on another material. Its values are calculated, and use a measurement only where they say so. The precursor and the process may never have been tried, and volatility wasn't calculated. * marks an adsorbed species, (g) a gas and (s) a solid. Formulas show which atoms are joined, and no multiple bonds.", "caveat": "In rev-vdW-DF2's tests of this slab with Cl, CO and an adatom, a finer k-mesh than the energies' moved an energy of adsorption by up to 0.03 eV (1.5%), a wider cell (where the site was the same) by 0.02 eV (0.8%), and more held layers by 0.02 eV (0.9%), where the percentages are of those energies' mean size.", "series": ["Thermal ALD on Mo(110) with O3 and then H2, in which the metal's precursor changes", "Thermal ALD on Mo(110) from Mo(CO)6, in which the co-reactant changes", "Thermal ALD from Mo(CO)6 and O3 and then H2, in which the film or its face changes"], "conditions": "Mo(CO)6 at 10 Pa for 2 s, then O3 at 100 Pa for 10 s, then H2 at 100 Pa for 10 s, each followed by 5 s in vacuum.", "method": {"slab": "The slab was cut from the crystal at rev-vdW-DF2's lattice (a = 3.149 Å), and is 6.7 Å thick, with its lowest 50% of atoms held.", "dft": "Plane-wave PAW DFT in our DFT code. Each adsorbed fragment and each step was calculated alone on a slab about 11 to 14 Å wide. Learned potentials proposed poses and paths, and rev-vdW-DF2 gave the structures and the adsorbates' harmonic vibrations. r²SCAN+rVV10, optB88-vdW and RPBE are single points on those. optB88-vdW is close kin to rev-vdW-DF2, so their agreement shows little. RPBE has no dispersion, and can leave a molecule unbound on those structures, which acts as a false barrier to its landing, so its kinetics means little for bulky precursors.", "network": "The steps were listed by rule: the loss of each ligand, the scissions of small fragments, chosen transfers of H and of ligands, and the ways to volatile products. A step outside that list may be faster. A metal complex or silane that any of our cycles doses is taken only in the pose in which it lands, even where a step makes it on the face. Some have a form that is lower by 0.2 to about 2 eV, so such a step can be far too slow. No step here joins C* to C2*, which can matter. ", "rates": "Harmonic transition-state theory, on the adsorbates' own modes less a saddle's lowest, with those under 50 cm⁻¹ raised to that, and ideal gases with their full entropy. There's no tunnelling, and equivalent paths count once. Diffusion and a molecule's landing in its adsorbed state are assumed to have no barrier. An atom joins or leaves a solid, with no barrier, as a bare adatom. On a flat face a lone one usually lies well above the solid, so the last ligand may leave more easily at a real step or island. A metal atom can also do so with one of the face's O, as at a kink, and in a further run with one halogen. Either can give etching, which may or may not be real. Where DFT's layers of a compound film's own elements, or of Al or Zn, gather into islands, atoms also pass straight between those and the solids, which can speed etching as well as growth, though a step's values are a lone adatom's. Other atoms first have to leave theirs.", "simulation": "Our own mean-field rate equations, with 15 sites a nm² and nothing fitted to measurements, ran from the clean face for up to 100 cycles. Residues can go on building up for thousands, so even a growth that isn't marked as still changing may later fall, or stop. By-products never return, one with a metal, Si or B but no C or H leaves no faster than its vapour pressure in that functional allows (where it isn't also a reactant, and the calculated solids and 100 Pa of O2 can make it up; RPBE's is often many powers of ten above the others', and can give false etching), and the face keeps its structure. In a cycle, residues stay on top and block the face, and a solid that their chemical potentials favour is only noted. The precursor was also run by itself, on the steps that all its cycles on this face share, and once more with its metal's carbides, nitrides, oxides and phosphides free to grow and one atomic layer of the film within reach. Any carbon of its own can also become graphite, with no barrier, in a third such run, and in no other. In those three its own O, and its N except on a nitride, are crowded as its other fragments are. No other solid has a surface of its own, so the model can miss the growth of an oxide that ends a real window. The cycles ended sooner only where they repeated exactly, or were very slow to integrate. Any others are marked as still changing if their deposit varied by over 5% plus 0.005 atoms a nm² in the last 30, unless they swing. A swing's mean can depend on the time steps. Bare foreign adatoms that are under 1e-20 a site name no solid, unless the face also holds islands of them, or bare carbon chains.", "crowding": "A fragment's binding weakens as in DFT's layers of it, or of one with the same two or more atoms other than H, and steeply beyond the densest, which a small cell can make too sharp for a large ligand. Any other, and NH3, is raised by the layer's spreading pressure times its van der Waals footprint, and if it's volatile by at most its binding. Any attraction in DFT's layers is left out, unless single atoms gather into islands. A gas with a calculated vapour pressure counts as volatile above 1e-4 Pa, a sharp switch that can itself start or stop the growth. Only this cycle's own layers lend their curves, so another cycle on this face may crowd the same fragment differently. A molecule that may lie on top of the layer takes almost no room, so one that evaporates slowly can pile up past a layer. A metal complex's saddle is raised as its reactants are, and any other by the mean of its two sides. There are no hydrogen bonds between unlike species, so NH3 and H2O are hindered too much. In 5678 of our rev-vdW-DF2 calculations of a fragment or a saddle in a layer of another, made after this rule was chosen, the mean rise was 0.52 eV, and 0.80 eV by this rule, whose mean error was 0.50 eV (77% of the rises' mean size). 40% of those layers were of O, CO, Cl or F, and 75% on pure metals. A full layer can jam, since a step's products need their whole size in it, which can give a false lack of growth. Growth can be very sensitive to those sizes: making one residue 7% smaller cut one cycle's a hundredfold, and giving fragments that differ only in H their own sizes, in place of one, moved some onsets by over 200 K, in several functionals alike. The model also assumes that H crowds only H, that bare metal atoms crowd only each other, that a co-reactant's own O, N, halogen, Si, B, Al or Zn species crowd only each other (but for O beside a halide or oxide precursor), and that all the rest crowd each other. In DFT's layers those groups do crowd each other. The assumption stands in for a real layer's defects and for reactions on top of it, so the groups' amounts can add up to more than a real face holds. One further run has a single group."}, "checks_against_measurements": ["This model missed our pass mark against published processes (70% of each outcome right, and temperatures within 50 K, better than guessing their median and 75% in order). So did an earlier version, whose cases guided its changes. It ran at its own doses, on flat faces, and is fitted to no case, but wasn't built blind to any. Growth counted, self-limited or not, at any temperature that the paper tried, unless one foreign solid stayed favoured. The figures are rev-vdW-DF2's. Its new cases are too few for a pass. Of 6 processes that grew the metal, it grew it in 3, but all of those are just old cases with one more dose. In 6 that grew an oxide or a nitride, it grew no metal, but nothing else either. For 7 precursors, its temperatures of decomposition were a mean 219 K from the published ones (42% of the absolute temperature; +162 K with its sign), or 120 K (23%; +40 K) if their carbon can become graphite, against 85 K for guessing their median. Many of the published ones are only upper bounds, and one is disputed. On the old cases, which are no test of the changes, it grew the metal in 19 of the 24 that did (RPBE in 4, and rev-vdW-DF2 in 2 if every adsorbate crowds every other), and wrongly in 3 of the 11 that didn't. It was off by 78 K (16%; +58 K) in 18 lowest reported temperatures of growth, against 47 K for guessing, and by 267 K (50%; +255 K) in 8 of decomposition, or 126 K (24%; +37 K) with graphite, against 86 K. Temperatures outside 50 to 650 °C count as those ends, and without graphite 9 of the 15 precursors didn't decompose below 650 °C. Most of the processes that grew the metal burn the ligands of Ru, Rh or Ir, and none confirms the model's growth from a chloride, or of a silicide or an aluminide.", "Against the tabulated enthalpies of 26 whole reactions of 12 precursors (halides, carbonyls and RuO₄), for each molecule of precursor, the mean absolute error was 1.57 eV (47% of the mean size) in rev-vdW-DF2, 1.59 (47%) in r²SCAN+rVV10, 1.94 (57%) in optB88-vdW and 1.76 (52%) in RPBE. Every one was too far uphill in every method, so the methods' spread doesn't show this error. VASP repeated three of them in all but RPBE, and was a further 0.05 to 0.36 eV uphill (2% to 13% of the error). In rev-vdW-DF2, 93 differences between them of over 0.3 eV (5.1 on average) were 15% off, and 95% had the right sign. So rev-vdW-DF2 missed our pass mark (0.5 eV and 15%). For 3 that burn two precursors' ligands, the mean absolute error was 5.53 eV (8.9% of the mean size) in rev-vdW-DF2, 4.46 (7.1%) in r²SCAN+rVV10, 5.67 (9.1%) in optB88-vdW and 4.88 (7.8%) in RPBE. So rev-vdW-DF2 missed our pass mark (the same).", "Against 15 barriers of small molecules on Ru, Rh, Ir and NiAl, derived from measurements (three are those of functionals that match molecular beams, one of them RPBE), the mean absolute error was 0.41 eV (46% of the mean size) in rev-vdW-DF2, 0.50 (55%) in r²SCAN+rVV10, 0.35 (39%) in optB88-vdW and 0.16 (18%) in RPBE. On average rev-vdW-DF2 put the 7 from the gas 0.56 eV (77%) too low, the 5 splittings on the surface 0.29 eV (31%) too low and the 3 recombinations 0.28 eV (22%) too high. In rev-vdW-DF2, 29 differences between them of over 0.2 eV (0.87 on average) were 58% off, and 86% had the right sign. So rev-vdW-DF2 missed our pass mark (0.2 eV and 25%, with differences under 50% off and 85% right in sign). RPBE met it. Trends between faces are barely tested. No measured case had a halogen, a precursor or a large ligand, or was on Mo or a silicide.", "Against 9 binding energies of H, O and small molecules on Ru, Rh and Ir, derived from measurements, the mean absolute error was 0.33 eV (29% of the mean size) in rev-vdW-DF2, 0.49 (43%) in r²SCAN+rVV10, 0.33 (29%) in optB88-vdW and 0.29 (25%) in RPBE. In rev-vdW-DF2, all of them were too strong. RPBE's error is mostly that of NH₃ and two alkanes, which it binds too weakly or not at all. In rev-vdW-DF2, 7 differences between them of over 0.2 eV (0.61 on average) were 25% off, and 100% had the right sign. So rev-vdW-DF2 missed our pass mark (0.2 eV and 25%, with differences under 50% off and 85% right in sign). Trends between faces are barely tested. No measured case had a halogen, a precursor or a large ligand, or was on Mo or a compound."], "this_network": {"fragments": 47, "steps": {"with a saddle": 83, "with an estimated top": 3, "dropped, since a fragment of theirs falls apart by itself": 1}, "layers": 10}, "how_steps_are_given": "Each functional's list is the reaction energy and the barrier (electronic, in eV), and log10 of the rate constant per second at 200, 300 and 400 °C. All are for the bare face, and count from reactants that lie apart, so crowding changes them. A rate is the constant times each reactant's coverage, and a landing's is for one site at its dose's pressure. The bonds and the prefactor are rev-vdW-DF2's, and the prefactor goes with the electronic barrier at 300 °C. The lists of fastest steps rank only scissions, chosen transfers and desorption, and not additions or most other reverse steps, which may be faster.", "cycle": {"simulation": "rev-vdW-DF2's at 100 °C", "outcome": "self-limited growth, with solid MoO2 favoured", "its last cycle's balance for each Mo atom, to two figures, without traces but with side reactions, which an endless supply of gas can make huge": "Mo(CO)6(g) + 8.6e+06 O3(g) → Mo(s) + 4.8 CO2(g) + 1.2 CO(g) + 1.3e+07 O2(g)", "route": "One closed route along that cycle's net flows, for one unit of Mo. Others run beside it, so its net reaction needn't be the balance. On balance this route takes up no H2.", "net": {"reaction": "Mo(CO)6(g) + 2 O3(g) → Mo(s) + 6 CO2(g)", "electronic energy, and free energy at 200, 300 and 400 °C with each gas at 1 bar, in eV": {"rev-vdW-DF2": [-16.71, -18.09, -18.4, -18.71], "r²SCAN+rVV10": [-17.73, -19.11, -19.42, -19.73], "optB88-vdW": [-16.53, -17.91, -18.23, -18.53], "RPBE": [-16.78, -18.15, -18.47, -18.77]}, "agreement": "The functionals agree on the sign at 300 °C, where they differ by up to 1.19 eV, or 6% of its mean size.", "by_other_methods": {"about": "Enthalpy at 298 K, partly from measurement. The gases and the solid's free atoms are in each method, in Gaussians, with rev-vdW-DF2's vibrations. The atoms condense by their elements' measured enthalpies of sublimation (CRC Handbook, 2000), and a compound forms from its elements in rev-vdW-DF2. It has no spin–orbit coupling, whose lowering of a heavy atom would put deposition further downhill. No rate or simulation uses it. Against the tabulated enthalpies of 12 reductions of gaseous halides and oxides by H₂, the mean absolute error was 0.46 eV (20% of the mean size) in ωB97M-V, 0.55 (23%) in ωB97M(2) and 0.35 (15%) in CCSD(T). So ωB97M-V missed our pass mark (0.5 eV and 15%). On the 26 reactions by which the slabs' methods were checked, the mean absolute error was 0.72 eV (21% of the mean size) in ωB97M-V, 0.85 (25%) in ωB97M(2) and 0.32 (9.4%) in CCSD(T). On the 3 that burn ligands, the mean absolute error was 1.68 eV (2.7% of the mean size) in ωB97M-V, 1.68 (2.7%) in ωB97M(2) and 0.32 (2.1%) in CCSD(T) (on the 1 that gave a value). No scored case had Rh or Ir.", "enthalpy_at_25_°C_eV": {"CCSD(T)": -17.82, "ωB97M-V": -18.95, "ωB97M(2)": -18.1}}}, "doses": [{"dose": "Mo(CO)6", "sum": "Mo(CO)6(g) + 2 O* → Mo(CO)4* + 2 CO2(g)", "steps": [{"step": "Mo(CO)6(g) → Mo(CO)6*", "rev-vdW-DF2": [-4.69, 0.0, 3.7, 3.7, 3.6], "r²SCAN+rVV10": [-5.26, 0.0, 3.7, 3.7, 3.6], "optB88-vdW": [-4.4, 0.0, 3.7, 3.7, 3.6], "RPBE": [-2.05, 0.0, 3.7, 3.7, 3.6]}, {"step": "Mo(CO)6* → Mo(CO)5* + CO*", "rev-vdW-DF2": [-1.43, 0.08, 11.8, 12.0, 12.1], "r²SCAN+rVV10": [-1.57, 0.11, 11.6, 11.8, 11.9], "optB88-vdW": [-1.34, 0.03, 12.4, 12.5, 12.5], "RPBE": [-1.26, 0.0, 13.0, 13.1, 13.1], "bonds_at_the_saddle": "Mo–C 2.73 Å", "log10_prefactor": 12.7}, {"step": "Mo(CO)5* → Mo(CO)4* + CO*", "rev-vdW-DF2": [-0.79, 0.39, 8.1, 8.9, 9.4], "r²SCAN+rVV10": [-1.03, 0.36, 8.5, 9.2, 9.7], "optB88-vdW": [-0.76, 0.36, 8.4, 9.1, 9.6], "RPBE": [-0.68, 0.33, 8.8, 9.5, 9.9], "bonds_at_the_saddle": "Mo–C 3.11 Å", "log10_prefactor": 12.3}, {"step": "CO* + O* → CO2*", "times": "2", "rev-vdW-DF2": [1.47, 1.74, -5.9, -2.7, -0.4], "r²SCAN+rVV10": [1.56, 1.86, -7.2, -3.8, -1.3], "optB88-vdW": [1.51, 1.76, -6.1, -2.8, -0.5], "RPBE": [1.58, 1.77, -6.2, -2.9, -0.6], "bonds_at_the_saddle": "C–O 1.66 Å", "log10_prefactor": 12.6}, {"step": "CO2* → CO2(g)", "times": "2", "rev-vdW-DF2": [1.55, 1.55, 0.1, 3.0, 5.0], "r²SCAN+rVV10": [1.77, 1.77, -2.2, 1.0, 3.3], "optB88-vdW": [1.54, 1.54, 0.2, 3.1, 5.1], "RPBE": [0.58, 0.58, 10.5, 11.6, 12.3], "log10_prefactor": 16.7}]}, {"dose": "O3", "sum": "Mo(CO)4* + 2 O3(g) → Mo(s) + 4 CO2(g) + 2 O*", "steps": [{"step": "Mo(CO)4* → Mo(CO)3* + CO*", "rev-vdW-DF2": [0.22, 0.37, 8.9, 9.6, 10.1], "r²SCAN+rVV10": [0.22, 0.4, 8.6, 9.3, 9.9], "optB88-vdW": [0.22, 0.32, 9.4, 10.0, 10.5], "RPBE": [0.12, 0.19, 10.8, 11.2, 11.4], "bonds_at_the_saddle": "Mo–C 3.47 Å", "log10_prefactor": 12.9}, {"step": "Mo(CO)3* → Mo(CO)2* + CO*", "rev-vdW-DF2": [0.35, 0.42, 8.8, 9.6, 10.2], "r²SCAN+rVV10": [0.37, 0.45, 8.4, 9.3, 9.9], "optB88-vdW": [0.32, 0.38, 9.2, 9.9, 10.4], "RPBE": [0.21, 0.29, 10.2, 10.7, 11.1], "bonds_at_the_saddle": "Mo–C 2.82 Å", "log10_prefactor": 13.3}, {"step": "Mo(CO)2* → Mo(CO)* + CO*", "rev-vdW-DF2": [0.5, 0.5, 8.6, 9.3, 9.9], "r²SCAN+rVV10": [0.55, 0.55, 8.2, 9.3, 9.9], "optB88-vdW": [0.44, 0.44, 9.0, 9.7, 10.2], "RPBE": [0.39, 0.39, 8.8, 9.6, 10.1], "bonds_at_the_saddle": "Mo–C 3.05 Å", "log10_prefactor": 13.7}, {"step": "O3(g) → 3 O*", "times": "2", "note": "No minimum was found for O3*, whose pieces stand for it.", "rev-vdW-DF2": [-14.06, 0.0, 5.1, 5.0, 5.0], "r²SCAN+rVV10": [-15.0, 0.0, 5.1, 5.0, 5.0], "optB88-vdW": [-14.25, 0.0, 5.1, 5.0, 5.0], "RPBE": [-12.78, 0.0, 5.1, 5.0, 5.0]}, {"step": "Mo(CO)* → Mo* + CO*", "rev-vdW-DF2": [0.2, 0.2, 11.1, 11.5, 11.8], "r²SCAN+rVV10": [0.17, 0.2, 10.9, 11.4, 11.7], "optB88-vdW": [0.16, 0.16, 11.9, 12.1, 12.3], "RPBE": [0.12, 0.12, 12.6, 12.9, 13.1], "bonds_at_the_saddle": "Mo–C 2.77 Å", "log10_prefactor": 13.3}, {"step": "CO* + O* → CO2*", "times": "4", "values": "as above"}, {"step": "CO2* → CO2(g)", "times": "4", "values": "as above"}, {"step": "Mo* → Mo(s)", "reaction_energy_eV": {"rev-vdW-DF2": -1.12, "r²SCAN+rVV10": -1.18, "optB88-vdW": -1.03, "RPBE": -0.99}}]}]}, "competing_reactions": {"fastest_steps_of_each_reactant_and_ligand": {"Mo(CO)6*": [{"step": "Mo(CO)6* → Mo(CO)5* + CO*", "values": "as above"}, {"step": "Mo(CO)6* + O* → Mo(CO)5* + CO2*", "rev-vdW-DF2": [0.05, 1.72, -4.8, -1.6, 0.7], "r²SCAN+rVV10": [-0.01, 1.87, -6.4, -2.9, -0.4], "optB88-vdW": [0.17, 1.68, -4.4, -1.2, 1.0], "RPBE": [0.32, 1.51, -2.5, 0.3, 2.3], "bonds_at_the_saddle": "Mo–C 3.30 Å, C–O 1.74 Å", "log10_prefactor": 13.5}, {"step": "Mo(CO)6* → Mo(CO)6(g)", "rev-vdW-DF2": [4.69, 4.69, -30.9, -22.1, -16.0], "r²SCAN+rVV10": [5.26, 5.26, -37.0, -27.2, -20.3], "optB88-vdW": [4.4, 4.4, -27.9, -19.6, -13.8], "RPBE": [2.05, 2.05, -2.9, 1.0, 3.8], "log10_prefactor": 19.1}], "H2*": [{"step": "H2* → 2 H*", "rev-vdW-DF2": [-1.01, 0.07, 12.9, 12.9, 13.0], "r²SCAN+rVV10": [-1.13, 0.05, 13.0, 13.1, 13.1], "optB88-vdW": [-0.99, 0.09, 12.7, 12.8, 12.8], "RPBE": [-0.95, 0.07, 12.9, 12.9, 12.9], "bonds_at_the_saddle": "H–H 1.02 Å", "log10_prefactor": 13.5}, {"step": "H2* → H2(g)", "rev-vdW-DF2": [0.4, 0.4, 10.5, 11.1, 11.6], "r²SCAN+rVV10": [0.49, 0.49, 9.5, 10.3, 10.9], "optB88-vdW": [0.35, 0.35, 11.0, 11.6, 11.9], "RPBE": [0.21, 0.21, 12.6, 12.8, 13.0], "log10_prefactor": 14.7}], "CO*": [{"step": "CO* → C* + O*", "rev-vdW-DF2": [-1.73, 0.83, 3.9, 5.4, 6.4], "r²SCAN+rVV10": [-1.88, 0.9, 3.1, 4.7, 5.8], "optB88-vdW": [-1.71, 0.82, 4.0, 5.4, 6.4], "RPBE": [-1.4, 1.03, 1.8, 3.6, 4.9], "bonds_at_the_saddle": "C–O 1.88 Å", "log10_prefactor": 12.7}, {"step": "CO* → CO(g)", "rev-vdW-DF2": [1.97, 1.97, -4.7, -1.1, 1.4], "r²SCAN+rVV10": [2.17, 2.17, -6.7, -2.8, -0.1], "optB88-vdW": [1.91, 1.91, -4.0, -0.5, 1.8], "RPBE": [1.45, 1.45, 0.9, 3.5, 5.3], "log10_prefactor": 16.2}]}, "the_precursor_alone": {"about": "One dose and purge of the precursor on the clean face at 400 °C, in rev-vdW-DF2's simulation.", "gases_given_off_less_taken_up_per_nm2": {"CO(g)": 100000, "Mo(CO)6(g)": -17000, "CO2(g)": 0.017}, "left_on_each_nm2": {"O*": 7.1, "C2*": 3.3, "C*": 0.6}, "one_of_its_routes": "Mo(CO)6(g) → Mo(s) + 6 CO(g)", "steps": [{"step": "Mo(CO)6(g) → Mo(CO)6*", "values": "as above"}, {"step": "Mo(CO)6* → Mo(CO)5* + CO*", "values": "as above"}, {"step": "Mo(CO)5* → Mo(CO)4* + CO*", "values": "as above"}, {"step": "Mo(CO)4* → Mo(CO)3* + CO*", "values": "as above"}, {"step": "Mo(CO)3* → Mo(CO)2* + CO*", "values": "as above"}, {"step": "Mo(CO)2* → Mo(CO)* + CO*", "values": "as above"}, {"step": "Mo(CO)* → Mo* + CO*", "values": "as above"}, {"step": "CO* → CO(g)", "times": "6", "values": "as above"}, {"step": "Mo* → Mo(s)", "values": "as above"}]}, "by_thermodynamics": {"about": "Each reactant's most favourable overall reaction by itself or with the film, whatever its rate, among the calculated solids and this network's gases, by rev-vdW-DF2's free energy at 300 °C.", "Mo(CO)6": {"reaction": "14 Mo(s) + Mo(CO)6(g) → 6 Mo2C(s) + 3 MoO2(s)", "electronic energy, and free energy at 200, 300 and 400 °C with each gas at 1 bar, in eV": {"rev-vdW-DF2": [-12.88, -11.18, -10.78, -10.4], "r²SCAN+rVV10": [-13.41, -11.72, -11.31, -10.93], "optB88-vdW": [-13.02, -11.33, -10.93, -10.54], "RPBE": [-7.84, -6.15, -5.75, -5.36]}, "agreement": "The functionals agree on the sign at 300 °C, where they differ by up to 5.56 eV, or 57% of its mean size."}, "O3": {"reaction": "3/2 Mo(s) + O3(g) → 3/2 MoO2(s)", "electronic energy, and free energy at 200, 300 and 400 °C with each gas at 1 bar, in eV": {"rev-vdW-DF2": [-10.72, -9.65, -9.43, -9.23], "r²SCAN+rVV10": [-11.53, -10.45, -10.24, -10.03], "optB88-vdW": [-11.21, -10.13, -9.92, -9.71], "RPBE": [-9.26, -8.18, -7.97, -7.76]}, "agreement": "The functionals agree on the sign at 300 °C, where they differ by up to 2.27 eV, or 24% of its mean size."}, "H2": "none"}, "decomposition_in_the_gas": {"method": "Single points in Gaussian bases in our DFT code, on PBE0-D3(BJ) structures, for the single steps that a search with the learned potential OrbMol-v2 found likeliest. Saddles have transition-state theory's rates, and bonds that break without one a ceiling, from rejoining at every collision. The rates are for 10 Pa of the vapour in 100 Pa of N2, and are forward ones alone, so less is lost where the products rejoin. Surfaces, chains and routes of several steps aren't counted, and can be far faster. Against 5 measured rates of silanes' and aluminium alkyls' eliminations at high pressure, the rates were off by a mean factor of 18.1 in ωB97M-V, 19.8 in PBE0-D3(BJ) and 86.0 in r²SCAN-D4. As free-energy barriers, in ωB97M-V, 8 differences between them of over 0.2 eV (0.68 on average) were 29% off, and 100% had the right sign. So ωB97M-V missed our pass mark (tenfold, with differences under 50% off and 85% right in sign). No transition metal's rate was checked, nor the slowing at low pressure. These rates aren't in the simulation.", "Mo(CO)6": {"fastest_at_400_°C": "Mo(CO)6 → Mo(CO)5 + CO", "log10 of a ceiling on the calculated channels' forward rate per second at 200, 300 and 400 °C": {"ωB97M-V": [1.6, 4.4, 5.6], "PBE0-D3(BJ)": [0.0, 3.2, 5.1], "r²SCAN-D4": [0.0, 3.2, 5.1], "ωB97M(2)": [0.3, 3.5, 5.2], "CCSD(T)": [1.2, 4.1, 5.5]}}, "O3": {"fastest_at_400_°C": "O3 → O2 + O", "log10 of a ceiling on the calculated channels' forward rate per second at 200, 300 and 400 °C": {"ωB97M-V": [0.5, 1.8, 2.7], "PBE0-D3(BJ)": [0.5, 1.8, 2.7], "r²SCAN-D4": [-1.4, 0.2, 1.4], "ωB97M(2)": [0.3, 1.6, 2.5], "CCSD(T)": [-1.6, 0.1, 1.3]}}, "H2": {"fastest_at_400_°C": "H2 → 2 H", "log10 of a ceiling on the calculated channels' forward rate per second at 200, 300 and 400 °C": {"ωB97M-V": [-39.8, -31.6, -25.8], "PBE0-D3(BJ)": [-38.0, -30.1, -24.5], "r²SCAN-D4": [-39.4, -31.3, -25.6], "ωB97M(2)": [-39.8, -31.6, -25.8], "CCSD(T)": [-40.2, -31.9, -26.1]}}}}, "simulated_growth": {"about": "Simulated every 25 °C. Growth is the metal's atoms a nm² in the last cycle, and counts from 0.15. It's unlimited, as in chemical vapour deposition, if it's over 30 or if a dose of the precursor by itself still deposits over a quarter as much after 200 to 1,900 s of it, on the shared steps, which lack any traps or routes that this cycle's add. That deposit may then still be changing, by tenfold or more. What one reactant deposits otherwise is named at about that share, and etching is a net loss of the metal. Such rates assume an endless supply of gas. Self-limited growth needn't be saturated, since the cycle may clear the residues that stop a reactant by itself. A window is where growth is self-limited, the metal's share of the deposit is within 9 at.% of the film's, the precursor doesn't go on depositing with its residues, and no foreign solid is named. One is named only if it's favoured at the end of every dose (in unlimited growth, of the precursor's), among the elements and the incomplete set of compounds, nearly all binary, that were calculated. The face also has to hold over one atom a nm² of each of its foreign elements, even if only in whole ligands, so a solid may be favoured within a window too. Of several, the one that gains most for each of its atoms is named, though another may be more stable. Wherever growth passed those tests as self-limited, up to five cycles were also run with the precursor's dose 100 times as long, and likewise with that of any co-reactant with Al or Zn. The precursor's part of a deposit is its metal, and that co-reactant's is all the rest. Unless that part was then under 4.5 atoms a nm², or under 7.5 times the usual growth, whole runs followed with the dose 10 and 100 times as long, and one that swings gives its mean. A rise from one length to the next is steep if each usual dose's length adds over 0.15 atoms a nm², and over a quarter of the usual growth. Growth doesn't count as self-limited where that part passes 45 atoms a nm² (80 for the precursor on a metal, with a co-reactant of Si or B, or with one of Al or Zn where the precursor alone deposits under 0.15) with or after a steep rise, even if it then levels off. Where the hundredfold dose gave under 45, but over 13.5 and over 22.5 times the usual growth, a dose 1,000 times as long was run too, which counts only if its own rise is steep. All those runs start from the clean face, which a longer dose can poison sooner, so a rise can be missed. The amounts are given up to 400 °C, and not for the further runs. All four functionals put every checked deposition from a halide, a carbonyl or RuO4 too far uphill, by about half of its enthalpy's mean size, so a lack of growth, or etching, may be false even where they agree.", "doubt": "The precursor's carbon has no sink in the model's main runs, so any that stays shuts the face, and limits the growth by assumption. A lack of deposition by the precursor alone, or a window's upper end, is therefore no sign that it's stable. In the other limit, if its carbon can also become graphite with no barrier, which may be too easy, the precursor alone first goes on depositing at 125 °C in rev-vdW-DF2. Only bare C atoms and chains become graphite, so any other fragments can jam the face, and delay that by over 100 K. Near or below the simulated amounts of O*, DFT's layers rebuild the face or react, so their saturation is unsure, and a real face may go on reacting.", "rev-vdW-DF2": {"°C": [100, 150, 200, 250, 300, 350, 400], "Mo in a cycle": [2.3, 4.3, 70, 1200, 13000, 78000, 120000], "Mo from the precursor alone, with no sink for its carbon": [0.036, 1.8, 47, 840, 240, 1100, 2200], "the same if its residues can form solids": [0.04, 1.9, 55, 1000, 10000, 270, 140], "Mo from the precursor alone, if its residues can form solids, and its carbon graphite, with no barrier": [0.04, 1.9, 55, 1000, 10000, 270, 140], "atoms a nm² in a cycle with longer doses of Mo(CO)6": {"125 °C": {"times as long": [1, 10, 100], "Mo": [2.6, 4.5, 23]}}, "C left in broken ligands by its first dose": [0, 0.16, 3.0, 4.6, 4.6, 4.5, 7.1]}, "r²SCAN+rVV10": {"°C": [100, 150, 200, 250, 300, 350, 400], "Mo in a cycle": [2.3, 2.4, 7.5, 120, 1600, 13000, 62000], "Mo from the precursor alone, with no sink for its carbon": [0, 0.18, 5.0, 79, 850, 210, 1100], "the same if its residues can form solids": [0, 0.18, 5.0, 94, 1300, 9800, 1600], "Mo from the precursor alone, if its residues can form solids, and its carbon graphite, with no barrier": [0, 0.18, 5.0, 94, 1300, 9800, 1600], "C left in broken ligands by its first dose": [0, 0.096, 0.3, 2.7, 4.6, 4.5, 4.4]}, "optB88-vdW": {"°C": [100, 150, 200, 250, 300, 350, 400], "Mo in a cycle": [2.3, 9.4, 220, 3600, 36000, 130000, 74000], "Mo from the precursor alone, with no sink for its carbon": [0.1, 6.4, 170, 2700, 240, 1300, 2600], "Mo from the precursor alone, if its residues can form solids, and its carbon graphite, with no barrier": [0.1, 6.8, 180, 3000, 100, 32, 11], "C left in broken ligands by its first dose": [0, 0.42, 4.6, 4.6, 4.5, 7.0, 7.1]}, "RPBE": {"°C": [100, 150, 200, 250, 300, 350, 400], "Mo in a cycle": [110, 2600, 38000, 140000, 140000, 110000, 41000], "Mo from the precursor alone, with no sink for its carbon": [84, 1900, 130, 87, 83, 51, 91], "Mo from the precursor alone, if its residues can form solids, and its carbon graphite, with no barrier": [88, 1900, 140, 45, 22, 12, 7.6], "C left in broken ligands by its first dose": [0.14, 2.7, 2.3, 3.9, 3.9, 3.6, 3.5]}, "rev-vdW-DF2, if every adsorbate crowds every other": {"50 to 75 °C": "no growth of Mo, with solid MoO2 favoured", "100 °C": "no growth of Mo, with solid C favoured", "125 to 250 °C": "no growth of Mo, with solid MoO2 favoured", "275 to 300 °C": "no growth of Mo, with solid MoO2 favoured; the precursor by itself deposits more if its residues can form Mo2C", "325 to 650 °C": "no growth of Mo, with solid MoO2 favoured"}}, "one_simulated_cycle": {"about": "Cycle 3 of rev-vdW-DF2's simulation at 100 °C, on each nm². Only the largest amounts are given.", "doses": [{"dose": "Mo(CO)6", "gases_given_off_less_taken_up": {"CO2(g)": 8.4, "CO(g)": 2.7, "Mo(CO)6(g)": -2.3, "H2(g)": 0.23}, "left_after_its_purge": {"O*": 14, "H*": 13, "Mo(CO)4*": 2.2}}, {"dose": "O3", "gases_given_off_less_taken_up": {"O2(g)": 30000000, "O3(g)": -20000000, "CO2(g)": 2.5, "H2(g)": 0.34}, "left_after_its_purge": {"O*": 16, "H*": 13, "CO2*": 6.4}}, {"dose": "H2", "gases_given_off_less_taken_up": {"H2(g)": -0.57, "CO2(g)": 0.043, "O2(g)": 0.022}, "left_after_its_purge": {"O*": 16, "H*": 14, "CO2*": 6.3}}]}, "simulated_window_up_to_400_°C": {"rev-vdW-DF2": "none", "r²SCAN+rVV10": "none", "optB88-vdW": "none", "RPBE": "none", "agreement": "No functional has one.", "rev-vdW-DF2, if every adsorbate crowds every other": "none", "self-limited growth, without the window's other conditions": {"rev-vdW-DF2": "50 to 125 °C", "r²SCAN+rVV10": "50 to 150 °C", "optB88-vdW": "50 to 100 °C", "RPBE": "none"}}}